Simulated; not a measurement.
{"formula": "Pr5Si3N9", "space_group": "Cmce", "property": "relaxed structure and formation energy", "method": {"name": "r²SCAN", "program": "our DFT code", "known_error": "On compounds of trivalent lanthanides with 4f in the core in our tests, it missed measured volumes by 1.5% and five formation enthalpies by 0.1 eV per atom on average. Its competing phases and elements may have used any of our builds. Put on one zero, their energies agreed within 0.13 meV per atom in nine of ten, but about one magnetic run in fifty ended in another state."}, "notes": ["A learned potential took the relaxation's first steps, and DFT finished it. No distortion of lower symmetry was looked for, except any that an order of spins or orbitals brings, so the crystal may be unstable against one.", "The hull is built from a list of measured and predicted phases of these elements, in the same method. Most of those were relaxed by a learned potential and then loosely by DFT, which in a few left the potential's cell as it was.", "A label such as Pr1 counts that element's sites, in the structure's order.", "The formation energy is relative to double hcp Pr, diamond Si and N₂ molecules.", "Our list of phases has no other structure of this formula, so none was compared.", "Pr is calculated as trivalent, with its 4f electrons held in the core, so their moment and levels are left out. Its PAW file is pslibrary's, regenerated with an added f projector that was set by agreement with VASP.", "Holding 4f in the core leaves false steps in formation energy from one lanthanide to the next. The energy above the hull mostly cancels these steps. A frozen 4f shell overstates the lanthanides' contraction. In our r²SCAN tests against measured cells, insulators' volumes were typically 2% too large with Pr or Nd and 1 to 2% too small with Dy to Tm, against 0.5% too large with Y, La or Lu.", "The gap in r²SCAN is usually too narrow, but the 4f levels that are left out, above all Pr's and Tb's, can really lie inside a wide gap, and make the real one narrower still."], "values": {"formation_energy_eV_per_atom": -1.497, "energy_above_hull_meV_per_atom": 0, "band_gap_eV": 2.07, "gap_is_direct": true, "least_direct_gap_eV": 2.07, "density_g_per_cm3": 6.34, "volume_Å3_per_atom": 14.1, "magnetic_order_without_4f_moments": "none", "dimensions_of_bonding": 3, "is_polar": false, "nearest_neighbours_Å": {"Si–N": 1.71, "Pr–N": 2.39}, "neighbours": {"Pr1": "6 N (2 at 2.40, 2 at 2.52 and 2 at 2.78 Å) and 8 Pr (2 at 3.43, 2 at 3.56 and 4 at 3.59 Å)", "Pr2": "10 N (1 at 2.39 and 9 at 2.76 to 3.06 Å), 2 Si at 3.05 and 3.09 Å and 6 Pr at 3.56 to 3.60 Å [3 more Si at 3.46 to 3.47 Å]", "Pr3": "7 N at 2.49 to 2.65 Å, 4 Si (2 at 3.03, 1 at 3.11 and 1 at 3.22 Å) and 5 Pr (2 at 3.43, 1 at 3.56 and 2 at 3.84 Å) [distorted PrN₇ pentagonal bipyramid; 1 more Si at 3.66 Å]", "Pr4": "9 N at 2.45 to 3.35 Å, 5 Si at 3.18 to 3.57 Å and 5 Pr at 3.56 to 3.90 Å [1 more Si at 3.72 Å]", "Si1": "4 N (2 at 1.72 and 2 at 1.73 Å) and 4 Pr (2 at 3.03 and 2 at 3.18 Å) [SiN₄ tetrahedron, angles 101 to 124°]", "Si2": "4 N (3 at 1.71 and 1 at 1.72 Å) and 5 Pr at 3.09 to 3.22 Å [SiN₄ tetrahedron, angles 101 to 112°]", "Si3": "4 N (1 at 1.74, 1 at 1.75 and 2 at 1.76 Å) and 1 Pr at 3.05 Å [SiN₄ tetrahedron, angles 104 to 113°]", "N1 and N5": "1 Si at 1.75 to 1.76 Å and 5 Pr at 2.40 to 2.94 Å", "N2": "1 Si at 1.71 Å and 4 Pr (1 at 2.39, 1 at 2.65 and 2 at 2.69 Å)", "N3": "2 Si at 1.72 and 1.74 Å (148° apart) and 4 Pr (1 at 2.49, 1 at 3.06 and 2 at 3.08 Å)", "N4": "2 Si at 1.71 and 1.72 Å (176° apart) and 4 Pr at 2.59 to 2.86 Å", "N6": "1 Si at 1.73 Å and 4 Pr (3 at 2.45 to 2.54 and 1 at 2.90 Å)"}, "shortest_distances_of_other_pairs_Å": {"Si–Si": 3.32}, "lowest_mixture_of_other_formulas": [{"formula": "Pr3Si6N11", "space_group": "P4bm", "share_of_atoms": 0.588, "formation_energy_eV_per_atom": -1.49, "structure_is_from": "the Materials Project"}, {"formula": "PrN", "space_group": "Fm-3m", "share_of_atoms": 0.412, "formation_energy_eV_per_atom": -1.501, "structure_is_from": "the Materials Project"}], "energy_above_that_mixture_meV_per_atom": -2}, "measured": ["Measured at an unlisted temperature: a = 10.512 Å, b = 11.243 Å and c = 15.773 Å (Lupart and Schnick, Acta Crystallographica E, 2009; COD 2222174). The relaxed volume is 2.8% larger. In the measured cell, the relaxed fractional coordinates put every atom within 0.06 Å of its measured place.", "Measured: volume 13.71 Å³/atom (293 K, diffraction)."], "structure": {"cell": {"a": 10.598, "b": 11.341, "c": 15.949}, "sites": [["Pr", "8d", 0.2059, 0, 0], ["Pr", "8f", 0, 0.0059, 0.388], ["Pr", "8f", 0, 0.0134, 0.8347], ["Pr", "16g", 0.2101, 0.2423, 0.6307], ["Si", "8e", 0.25, 0.0367, 0.25], ["Si", "8f", 0, 0.226, 0.2744], ["Si", "8f", 0, 0.2397, 0.4826], ["N", "8f", 0, 0.1359, 0.0471], ["N", "8f", 0, 0.1598, 0.7048], ["N", "8f", 0, 0.2251, 0.8763], ["N", "16g", 0.125, 0.133, 0.2584], ["N", "16g", 0.1314, 0.1471, 0.4985], ["N", "16g", 0.2376, 0.0347, 0.8456]], "relaxed_in": "r²SCAN", "before_relaxation": {"source": "a measured one from the Crystallography Open Database", "space_group": "Cmce", "cell": {"a": 10.512, "b": 11.243, "c": 15.773}, "sites": [["Pr", "8d", 0.2055, 0, 0], ["Pr", "8f", 0, 0.0057, 0.3876], ["Pr", "8f", 0, 0.013, 0.8361], ["Pr", "16g", 0.2121, 0.2432, 0.6298], ["Si", "8e", 0.25, 0.0361, 0.25], ["Si", "8f", 0, 0.2276, 0.2739], ["Si", "8f", 0, 0.2402, 0.4834], ["N", "8f", 0, 0.135, 0.0481], ["N", "8f", 0, 0.1552, 0.7035], ["N", "8f", 0, 0.2233, 0.8761], ["N", "16g", 0.1254, 0.1348, 0.2584], ["N", "16g", 0.1321, 0.1472, 0.4994], ["N", "16g", 0.2371, 0.0349, 0.8472]]}}, "notes_on_the_results": {"notes": ["Through its 6 to 10 N, each Pr shares faces with 3 to 8 Pr and 0 to 2 Si, edges with 0 to 5 Pr and 0 to 4 Si, and corners with 2 to 9 Pr and 1 to 6 Si. Through its 4 N, Si1 shares faces with 2 Pr, edges with 4 Pr, and corners with 4 Pr and 2 Si (Si–N–Si 176°). Through its 4 N, Si2 shares a face with 1 Pr, edges with 6 Pr, and corners with 1 Pr and 3 Si (Si–N–Si 148 to 176°). Through its 4 N, Si3 shares a face with 1 Pr, edges with 5 Pr, and corners with 6 Pr and 1 Si (Si–N–Si 148°).", "The relaxed crystal is itself among the listed phases, one from the Materials Project, and the Materials Project or the COD lists a sample in its space group.", "No moments survive from a start with parallel spins.", "The band gap is direct, at the zone-boundary point k = (0, 1, 0). Here k is in the reciprocal axes of the conventional cell."]}, "run_times": {"relaxation_and_ground_state": ["The learned potential PET-OMat, first guess at the structure, which DFT may not use (68 atoms): 15 s on 4 vCPUs (Intel Xeon).", "Our DFT code, r²SCAN single point, 2 runs (68 atoms): 26 s (16 k-points, spin-polarised) and 29 s (48 k-points) on 16 vCPUs (AMD EPYC).", "Our DFT code, r²SCAN relaxation (68 atoms, 16 k-points, 6 steps): 27 s on 16 vCPUs (AMD EPYC).", "Our DFT code, r²SCAN single point with band energies, 2 runs (68 atoms, 16 k-points): 17 s (bands at 5 k-points) and 43 s (bands at 46 k-points) on 16 vCPUs (AMD EPYC).", "Together these used 39 vCPU-minutes."]}}